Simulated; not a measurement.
{"formula": "TiCoPtZn", "space_group": "F-43m", "property": "magnetocrystalline anisotropy and orbital moments", "method": {"name": "r²SCAN with spin–orbit coupling, in the projected form, by second variation, summed by tetrahedra", "program": "dft", "known_error": "On 20 ferromagnetic metals in our tests, given their measured structures and orders, it had the measured easy direction for 16 and the anisotropy constant within a factor of two for 10, but another order can reverse its sign. r²SCAN has no unique form for spins that can tilt. On 60 random magnets with small cells, in the DFT code but with smearing, older PAW data and coarser k-meshes, the spin–orbit part in its multicollinear form, which we trust less, differed from the projected form's by a median of 21%, and had the other sign for 6. In the projected form, second variation came within 10% of self-consistent runs for 56 of the 58 of those that had both."}, "notes": ["With so heavy an element, second variation can be a third off a self-consistent result.", "The anisotropy is for 0 K, and includes the dipolar energy. We haven't tested the orbital moments against measurements.", "The remaining notes are on the crystal's structure and ground state.", "r²SCAN can give a metal moments that are too large, or that the real one lacks, and can choose the wrong order."], "structure": {"cell": {"a": 6.036}, "sites": [["Ti", "4a", 0, 0, 0], ["Co", "4c", 0.25, 0.25, 0.25], ["Pt", "4d", 0.75, 0.75, 0.75], ["Zn", "4b", 0.5, 0.5, 0.5]], "relaxed_in": "r²SCAN", "starting_structure": "a calculated one from the Alexandria database"}, "values": {"anisotropy_constant_MJ_per_m3": -1.65, "anisotropy_energy_meV_per_magnetic_atom": -0.57, "easy_plane_at_right_angles_to": "c", "direction_is_clear_of_the_k_point_error": true, "orbital_moments_μB": {"spins along c": {"Co": 0.038, "Pt": 0.027}, "spins along a": {"Co": 0.04, "Pt": 0.009}}}, "ground_state": {"method": "r²SCAN", "program": "dft", "energy_above_hull_meV_per_atom": 0, "magnetic_order": "antiferromagnetic"}, "notes_on_the_results": {"notes": ["In the calculated order, spins are opposed in 2/3 of the Co–Co pairs at 4.27 Å and in none at 6.04 Å. The real crystal's pattern can be another.", "Spin–orbit coupling is added to the collinear state by second variation. In r²SCAN the spin moments within atomic spheres are Co ±1.60, Pt ±0.07 μB.", "The spins lie in the plane at right angles to c. Along c they cost 0.57 meV per magnetic atom more, so K = −1.65 MJ/m³, to within about 0.09 from the k-points and how they are summed. The order has less symmetry than the crystal, and this is for the domain whose spins are reversed by the shortest step along [011] and kept by that along [110].", "In meV per magnetic atom, the energy along a less that along c is made of −0.56 from spin–orbit coupling in second variation with smearing, +0.00 from removing the smearing and −0.01 from the dipolar fields between the atoms (without a sample's shape). Half the change in each element's spin–orbit energy is Ti −0.05, Co −0.06, Pt −0.44, Zn +0.03. That splits what two elements cause together equally between them, and would add up to the first part if second order were exact.", "Orbital moments are means over a site's atoms, projected on orthogonalised (Löwdin) atomic orbitals, in second variation, and positive where parallel to the atom's spin.", "The dipolar part is summed over the spin density of the run without spin–orbit coupling. It leaves out each atom's field on itself, taking an atom to be all the points that lie nearest to it.", "In its projected form, r²SCAN sees the spin density only along the direction that is being tested, so a tilt of the spins away from that direction has no exchange field.", "The finest k-mesh has 3,456 points. The directions' energies are summed on it by tetrahedra, which have no smearing but converge more slowly with the k-mesh. The density, the spin and orbital moments and the elements' shares have a Gaussian smearing of 0.1 eV. The PAW data and the cutoff, of 627 eV, are the defaults of the DFT code."]}, "run_times": {"this_property": ["r²SCAN single point (8 atoms, 432 k-points, spin-polarised): 25 s on 4 vCPUs (Intel Xeon).", "NumPy and SciPy, dipolar sum over the spin density: 3 s on 4 vCPUs (Intel Xeon).", "r²SCAN single point with force-theorem magnetic anisotropy, continued from the converged state (8 atoms, 432 k-points, 3,456-point k-mesh for the non-self-consistent bands, spin-polarised): 4.0 min on 4 vCPUs (Intel Xeon).", "Together these used 18 vCPU-minutes."]}}